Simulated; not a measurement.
{"formula": "Ba8FeNb6O24", "space_group": "C2/m", "property": "magnetic ground state among collinear orders", "method": {"name": "r²SCAN+U (U = 2.5 eV on Fe)", "program": "dft", "known_error": "On oxides and halides with a U in our tests, it told rightly whether a magnet has a net moment or is an antiferromagnet in 158 of 184, missed measured ordered moments by 0.3 μB on average, and gave an order to 10 of 11 that really have none. Its competing phases and elements may have used any of our builds. Put on one zero, their energies agreed within 0.13 meV per atom in nine of ten, but about one magnetic run in fifty ended in another state."}, "notes": ["The moments are spins alone, and a site's is that within a sphere whose radius is about 0.4 of its atom's shortest bond.", "A label such as O6 counts that element's sites, in the structure's order.", "In our tests on oxides, the gap in r²SCAN with a U missed measured ones by 0.5 eV on average, and was about as often too wide as too narrow.", "The nearest spins form triangles, whose three spins can't all be opposed. So a non-collinear order, which this search leaves out, may be lower.", "With a U, an order of the d orbitals can distort a crystal far more than it really does."], "caution": "Some of these results are doubtful; see the notes after them.", "structure": {"cell": {"a": 10.062, "b": 5.812, "c": 18.932, "beta": 90.28}, "sites": [["Ba", "4i", 0.0029, 0, 0.8138], ["Ba", "4i", 0.3301, 0, 0.0619], ["Ba", "4i", 0.3329, 0, 0.456], ["Ba", "4i", 0.3351, 0, 0.6821], ["Fe", "2a", 0, 0, 0], ["Nb", "4i", 0.001, 0, 0.6145], ["Nb", "4i", 0.3311, 0, 0.2539], ["Nb", "4i", 0.3362, 0, 0.878], ["O", "4i", 0.1643, 0, 0.5707], ["O", "4i", 0.1669, 0, 0.3075], ["O", "4i", 0.1771, 0, 0.9333], ["O", "4i", 0.4943, 0, 0.1874], ["O", "8j", 0.0809, 0.2453, 0.4294], ["O", "8j", 0.0828, 0.2601, 0.066], ["O", "8j", 0.0869, 0.2539, 0.6925], ["O", "8j", 0.2467, 0.2482, 0.1875]], "relaxed_in": "r²SCAN+U (U = 2.5 eV on Fe)", "starting_structure": "a calculated one from the Open Quantum Materials Database"}, "values": {"magnetic_order": "antiferromagnetic", "kind_of_order_is_decided_in_this_method": true, "net_moment_μB_per_formula_unit": 0.0, "site_moments_μB": {"Fe": [3.51, -3.51], "O6": [0.03, -0.03]}, "list_of_orders": [{"order": "the ground state's order (spins opposed in 2/3 of the Fe–Fe pairs at 5.81 Å and none at 18.93 Å)", "energy_meV_per_magnetic_atom": -1.9}, {"order": "spins opposed in 2/3 of the Fe–Fe pairs at 5.81 Å and all at 18.93 Å", "energy_meV_per_magnetic_atom": -1.9}, {"order": "parallel spins", "energy_meV_per_magnetic_atom": 0}, {"order": "spins opposed in none of the Fe–Fe pairs at 5.81 Å and all at 18.93 Å", "energy_meV_per_magnetic_atom": 0.0}]}, "ground_state": {"method": "r²SCAN+U", "program": "dft", "energy_above_hull_meV_per_atom": 0}, "notes_on_the_results": {"notes": ["By their coarse meshes of k-points, the list's energies can be several meV off.", "The crystal's structure is within 0.1 Å of space group P-3m1.", "The crystal's relaxation began in space group P-3m1 with 39 atoms in the primitive cell, and didn't keep that symmetry.", "Spins are opposed in 2/3 of the Fe–Fe pairs at 5.81 Å. The spins form alternating (1 −1 0) layers, 5.0 Å apart.", "This is the lowest state found from seven collinear starts. The list's distances and energies, per Fe, are from rougher runs with fewer k-points, on the structure relaxed from parallel spins. With the full k-points, and relaxed only where that promised a gain, this state lies 1.9 meV per Fe below parallel spins. Relaxing this order promised next to no gain, so its structure is the one to which the parallel start relaxed. The list leaves out the state without moments, which lies at +1708.", "The electrons with a U may settle in several states, and this is the lowest that a search found in this cell. The orbitals with a U have less symmetry than the starting structure, and the atoms were free to follow. A run that starts from free atoms' orbitals, with high parallel spins, ends instead in a metal. That lies 14 meV per atom above the lowest state that a search of the orbitals finds, with both on a starting guess that a learned potential had relaxed and DFT hadn't."]}}